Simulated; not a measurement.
{"formula": "TlSr2YCu2O7", "space_group": "P4/mmm", "property": "relaxed structure and formation energy", "method": {"name": "r²SCAN", "program": "dft", "known_error": "On oxides and halides in our tests, it missed measured formation enthalpies by 0.07 eV per atom and volumes by 1% on average. Its competing phases and elements may have used any of our builds. Put on one zero, their energies agreed within 0.13 meV per atom in nine of ten, but about one magnetic run in fifty ended in another state."}, "notes": ["The values with spin–orbit coupling rest on a further run, with no atom moved and the spins started along c. All the others leave it out.", "The hull is built from a list of measured and predicted phases of these elements, in the same method. Most of those were relaxed by a learned potential and then loosely by DFT, which in a few left the potential's cell as it was.", "In our tests the cohesive energies of 22 transition metals missed by 0.4 eV per atom on average, and a compound carries its elements' errors in proportion.", "Without spin–orbit coupling, which lowers free atoms of Tl, Pb, Bi and Po, the cohesive energy is too high.", "A label such as O1 counts that element's sites, in the structure's order.", "r²SCAN binds monovalent Cu in oxides too weakly against divalent Cu and the metal, by about 0.1 eV for each Cu atom in our test against measurement. So it makes Cu₂O unstable against CuO and Cu, though the real one is stable.", "Its gap is called direct or indirect in the zone of the magnetic cell, which is twice as large as the crystal's primitive cell and folds its bands.", "r²SCAN can choose the wrong magnetic order, or give one to a crystal that really has none."], "caution": "Some of these results are doubtful; see the notes after them.", "values": {"formation_energy_eV_per_atom": -2.104, "energy_above_hull_meV_per_atom": 0, "cohesive_energy_eV_per_atom": 4.99, "band_gap_eV": 0.46, "gap_is_direct": false, "least_direct_gap_eV": 1.05, "density_g_per_cm3": 6.82, "volume_Å3_per_atom": 13.25, "magnetic_order": "antiferromagnetic", "kind_of_order_is_decided_in_this_method": true, "net_moment_μB_per_formula_unit": 0.0, "formation_energy_with_spin_orbit_eV_per_atom": -2.098, "band_gap_with_spin_orbit_eV": 0.44, "dimensions_of_bonding": 3, "is_polar": false, "nearest_neighbours_Å": {"Cu–O": 1.9, "Tl–O": 2.08, "Y–O": 2.39, "Sr–O": 2.49}, "neighbours": {"Tl": "6 O (2 at 2.08 and 4 at 2.68 Å, the nearest two 180° apart)", "Sr": "9 O (1 at 2.49, 4 at 2.71 and 4 at 2.80 Å)", "Y": "8 O at 2.39 Å [YO₈ cube]", "Cu": "5 O (4 at 1.90 and 1 at 2.28 Å) [CuO₅ square pyramid]", "O1": "2 Sr at 2.49 Å and 4 Tl at 2.68 Å", "O2": "1 Tl at 2.08 Å, 1 Cu at 2.28 Å (Tl–O–Cu 180°) and 4 Sr at 2.71 Å", "O3": "2 Cu at 1.90 Å (169° apart), 2 Y at 2.39 Å and 2 Sr at 2.80 Å"}, "shortest_distances_of_other_pairs_Å": {"Y–Cu": 3.14, "Cu–Cu": 3.26, "Sr–Cu": 3.27, "Sr–Y": 3.51, "Tl–Sr": 3.66, "Tl–Tl": 3.79, "Sr–Sr": 3.79, "Y–Y": 3.79}, "lowest_mixture_of_other_formulas": [{"formula": "SrCuO2", "space_group": "Cmcm", "share_of_atoms": 0.479, "formation_energy_eV_per_atom": -1.941, "structure_is_from": "the Materials Project"}, {"formula": "Tl2SrO4", "space_group": "Pnma", "share_of_atoms": 0.239, "formation_energy_eV_per_atom": -1.486, "structure_is_from": "the Materials Project"}, {"formula": "Y2O3", "space_group": "Ia-3", "share_of_atoms": 0.15, "formation_energy_eV_per_atom": -3.871, "structure_is_from": "the Materials Project"}, {"formula": "YCu2O4", "space_group": "C2/c", "share_of_atoms": 0.12, "formation_energy_eV_per_atom": -1.91, "structure_is_from": "the Materials Project"}, {"formula": "Tl2O", "space_group": "R-3m", "share_of_atoms": 0.013, "formation_energy_eV_per_atom": -0.664, "structure_is_from": "the Materials Project"}], "energy_above_that_mixture_meV_per_atom": -4}, "structure": {"cell": {"a": 3.79, "c": 11.993}, "sites": [["Tl", "1a", 0, 0, 0], ["Sr", "2h", 0.5, 0.5, 0.2075], ["Y", "1d", 0.5, 0.5, 0.5], ["Cu", "2g", 0, 0, 0.3639], ["O", "1c", 0.5, 0.5, 0], ["O", "2g", 0, 0, 0.1735], ["O", "4i", 0, 0.5, 0.3792]], "relaxed_in": "r²SCAN", "before_relaxation": {"source": "a calculated one from the Materials Project", "space_group": "P4/mmm", "cell": {"a": 3.825, "c": 12.19}, "sites": [["Tl", "1a", 0, 0, 0], ["Sr", "2h", 0.5, 0.5, 0.2062], ["Y", "1d", 0.5, 0.5, 0.5], ["Cu", "2g", 0, 0, 0.3618], ["O", "1c", 0.5, 0.5, 0], ["O", "2g", 0, 0, 0.174], ["O", "4i", 0, 0.5, 0.3801]]}}, "notes_on_the_results": {"notes": ["A learned potential took the relaxation's first steps, and DFT finished it. Its relaxation looked for no distortion of lower symmetry, except any that an order of spins or orbitals brings. A separate calculation of its harmonic phonons, in the same method, gave an imaginary mode. That may mean that the crystal would distort at 0 K, but in a metal or a magnet it can also be only an error of that calculation. These values are for the structure as given.", "Through its 6 O, Tl shares edges with 4 Tl and 8 Sr, and corners with 4 Tl (Tl–O–Tl 180°) and 2 Cu. Through its 9 O, Sr shares faces with 4 Sr, 1 Y and 4 Cu, edges with 4 Tl, and corners with 5 Sr and 4 Y. Through its 8 O, Y shares faces with 2 Sr, edges with 4 Y and 8 Cu, and corners with 8 Sr. Through its 5 O, Cu shares faces with 4 Sr, edges with 4 Y, and corners with 1 Tl and 4 Cu (Cu–O–Cu 169°).", "The formation energy is relative to hcp Tl, fcc Sr (ferromagnetic in r²SCAN, unlike the real metal; the moments lower that metal by about 8 meV per Sr atom), hcp Y (ferromagnetic in r²SCAN, unlike the real metal; the moments lower that metal by about 40 meV per Y atom), fcc Cu and O₂ molecules.", "Another structure of this formula, one from the Materials Project in space group Pmm2, lies 3 meV per atom below the crystal, which counts as a tie, and has nearly the same volume.", "The relaxed crystal is itself among the listed phases, one from the Materials Project, and the Materials Project or the COD lists a sample in its space group.", "Without a U, the gap in r²SCAN of a compound with moments on an open d shell can be several times too narrow."]}, "run_times": {"relaxation_and_ground_state": ["r²SCAN single point, 13 runs: from 10 s (13 atoms, 144 k-points, light settings) to 35 s (26 atoms, 72 k-points, spin-polarised, light settings) on 4 vCPUs, summing to 4.5 min.", "r²SCAN single point, 5 runs (26 atoms, spin-polarised): from 13 s to 21 s (both of those: 72 k-points, light settings) on 16 vCPUs (AMD EPYC), summing to 84 s.", "r²SCAN relaxation, 4 runs: from 8 s (13 atoms, 256 k-points, 5 steps) to 20 s (26 atoms, 64 k-points, spin-polarised, 5 steps) on 16 vCPUs (AMD EPYC), summing to 53 s.", "r²SCAN single point with band energies, 4 runs (26 atoms, spin-polarised): from 12 s (75 k-points, bands at 9 k-points) to 29 s (128 k-points, bands at 55 k-points) on 16 vCPUs (AMD EPYC), summing to 84 s.", "r²SCAN+SOC single point with band energies (26 atoms, 75 k-points, bands at 9 k-points): 1.9 min on 16 vCPUs (AMD EPYC).", "Together these used 1.8 vCPU-hours."]}}